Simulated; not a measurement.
{"subject": "Diffusion of one Mn adatom on TiN(111), with a full layer of NH in the places of the next N", "series": ["Adatoms on TiN(111), with a full layer of NH in the places of the next N, in which the adatom changes"], "substrate": "The cell has Ti₄₈H₁₂N₄₈O₁₂ and one adatom, in 10.35 × 10.35 Å at 120°, and is 25.9 Å high. The slab was cut from the bulk crystal, with 7 atomic layers, of which 4 are Ti. The lowest 3 are held at the bulk's places. A held layer of O covers its back. Its lattice constants are r²SCAN+rVV10's. The full, ordered layer is an idealised ending. The clean slab was relaxed in each semilocal method, also from one random shake, which found nothing lower by over 0.02 eV.", "method": {"r²SCAN+rVV10": "Plane-wave PAW in the DFT code, with a cutoff of 570 eV (the middle of a smooth one), 3 × 3 k-points centred on Γ, Gaussian smearing of 0.15 eV extrapolated to zero, and a dipole correction. Spin is collinear, with a free moment. Each site and saddle is converged to 0.03 eV/Å on DFT's own forces, and each saddle's DFT curvature along its path is negative or nearly zero, unless a doubt says otherwise. Forces had an SCF tolerance of 1e-6 eV an atom, which is looser than the default. Each energy had the default, and the program's search for lower electronic states.", "rev-vdW-DF2": "Converged in the same way in the same cell, with a cutoff of 510 eV. Its points began at r²SCAN+rVV10's, and it had no search of its own for other sites or paths.", "RPBE": "Converged in the same way in the same cell, with a cutoff of 510 eV. Its points began at r²SCAN+rVV10's, and it had no search of its own for other sites or paths.", "search": "The learned potential PET-MAD-S v1.6.0 and then PET-OMat-S v1.0.0, corrected to this case's 39 r²SCAN+rVV10 points, proposed the structures. From 6 unlike places it found 2 sites and traced 2 paths between sites. Exchange with the surface's atoms isn't covered. Every energy here is DFT's, but which sites a saddle joins, and the stability of each point in other directions, rest on that corrected potential. Two uncorrected potentials also relaxed starts on and between the surface's caps. DFT tried 2 proposals of theirs, which gave no site under the lowest until then.", "left_out": "The energies have no zero-point or thermal part, and no spin–orbit coupling. The cell is neutral, and the surface has no defects but those named."}, "known_errors": ["Against 87 measured barriers on flat faces, mostly of metals, r²SCAN+rVV10's median error is 26% (0.08 eV), more often too high than too low, which misses our mark of 20%. Between cases that share an adatom or a substrate and differ by over 0.1 eV, it has the right order in 169 of 186 pairs, with a mean error of 47% of the mean difference. The measurements have errors too, and those of different laboratories sometimes differ severalfold. Only 9 of them aren't on metals (Ge(001), Si(001), TiO2(110), graphene), and there the median error is 31% (0.09 eV), or 26% in PBEsol.", "Against 26 measured adsorption energies of metal atoms, nearly all on metals, r²SCAN+rVV10's median error is 26% (0.53 eV; always guessing the measured median gives 15%), and it binds too strongly in 21. That misses our mark of 10%.", "A harder search from other starts, begun on another potential, was made for 19 random cases of this sort (4 slower ones, on the less symmetric faces above all, had not ended, and may do worse). It changed 1 of 18 barriers by over 0.03 eV (+0.12 eV), and 3 more had a value in only one of the searches. Rearranged structures are only met by chance, and it met one over 0.1 eV below the usual search's lowest in 4 of those cases. In one its lowest site was 0.1 eV (3%) lower.", "Thicker or wider slabs of this sort weren't tried with an adatom."], "meanings": "An adsorption energy is from the clean slab and the free atom, and is negative where the atom binds. A barrier for hopping is the highest saddle on the lowest route that was found from the adatom's lowest site to a copy of it, less that site's energy. A structure counts as rearranged, and not as a site, if an atom of the slab has left its place, or if the adatom lies over 2 Å below where it would touch the slab from above (by covalent radii). Hydrogen isn't counted in that height, and at a site the hydrogens may have turned, and one may have left its atom, by up to 4.2 Å.", "doubts": ["Some of these results are doubtful; see the notes after them."], "energies_eV": {"barrier for hopping, in the easiest direction": {"r²SCAN+rVV10": 0.568, "rev-vdW-DF2": 0.78, "RPBE": 0.594}, "adsorption energy at the search's lowest site, which is only metastable": {"r²SCAN+rVV10": -2.284, "rev-vdW-DF2": -2.292, "RPBE": -1.541}, "adsorption energy in a structure with a surface bond to H opened": {"r²SCAN+rVV10": -2.794, "rev-vdW-DF2": -2.66, "RPBE": -2.114}}, "agreement_between_methods": ["The barrier for hopping spans 0.212 eV among these 3 methods, or 33% of their mean size.", "The adsorption energy spans 0.751 eV among these 3 methods, or 37% of their mean size.", "The adsorption energy in a structure with a surface bond to H opened spans 0.680 eV among these 3 methods, or 27% of their mean size.", "They agree on the sign of each energy that more than one of them gives."], "rates_per_second": {"about": "At 25, 100, 250 and 400 °C, for crossing one copy of that saddle from the site that its barrier counts from, by transition-state theory with no tunnelling or recrossing. Every method takes r²SCAN+rVV10's prefactors, which treat the adatom alone, on a held slab, as a quantum harmonic oscillator. The prefactors haven't been checked against measurements, and an error of 0.1 eV in a barrier changes a rate 49-fold at 25 °C and 5.6-fold at 400 °C.", "hopping, in the easiest direction": {"prefactor": "4.5e12, 4.5e12, 4.5e12, 4.5e12 (from vibrations of 5.5, 5.5 and 5.5 THz at the site, and 5.7 and 6.5 THz across the saddle)", "r²SCAN+rVV10": "1.1e3, 9.6e4, 1.5e7, 2.5e8", "rev-vdW-DF2": "3.0e-1, 1.3e2, 1.4e5, 6.5e6", "RPBE": "4.1e2, 4.3e4, 8.5e6, 1.6e8", "fastest_over_slowest": "3.8e3, 7.3e2, 1.1e2, 39"}}, "routes_in_r²SCAN+rVV10": {"barrier for hopping, in the easiest direction": "Routes of this height span the whole plane. On the corrected potential one of them has 2 moves, of 1.7 and 1.7 Å, and advances by (0.0, 3.0) Å."}, "sites_and_saddles_in_r²SCAN+rVV10": {"lowest site": {"nearest_neighbours_A": "3 N at 2.10, 3 H at 2.35, 3 Ti at 2.97", "height_over_the_clean_slab's_outermost_atom_A": 0.29, "most_displaced_atom_of_the_slab": "H, by 0.60 Å", "adatom's_Bader_charge_e": 0.77, "adatom's_Hirshfeld_moment_muB": 5.07, "cell's_moment_muB": 5.49, "change_in_the_work_function_eV": 0.63, "atoms_around_the_adatom_A": "Mn 0.00 0.00 0.00; N 0.85 -1.48 -1.22; N -1.71 0.00 -1.22; N 0.85 1.48 -1.22; H -2.32 0.00 -0.40; H 1.16 -2.01 -0.40; H 1.16 2.01 -0.40; Ti -0.88 -1.52 -2.39; Ti -0.88 1.52 -2.39; Ti 1.76 0.00 -2.39; H -1.72 -2.98 -0.28; H -1.72 2.98 -0.28; H 3.44 0.00 -0.28; N 0.00 0.00 -3.58; N -1.73 -3.00 -1.30; N 3.46 0.00 -1.30; N -1.73 3.00 -1.30"}, "saddle of the hop": {"energy_over_the_lowest_site_eV": 0.568, "nearest_neighbours_A": "1 N at 2.08, 1 N at 2.09, 2 H at 2.30, 1 H at 2.56, 1 N at 2.70, 1 Ti at 2.71", "height_over_the_clean_slab's_outermost_atom_A": 0.51, "most_displaced_atom_of_the_slab": "H, by 0.71 Å", "adatom's_Bader_charge_e": 0.69, "adatom's_Hirshfeld_moment_muB": 5.32, "cell's_moment_muB": 5.71, "change_in_the_work_function_eV": 0.65, "adatom's_rough_share_of_the_motion_along_the_path": 0.81, "atoms_around_the_adatom_A": "Mn 0.00 0.00 0.00; N -1.12 1.03 -1.43; N 1.45 -0.45 -1.43; H 2.04 -0.83 -0.68; H -1.74 1.35 -0.68; H -1.26 -2.18 -0.49; N -1.13 -1.96 -1.48; Ti -0.29 -0.51 -2.65; H 1.48 2.57 -0.50; N 1.46 2.52 -1.52; Ti -0.26 2.52 -2.59; Ti 2.32 1.03 -2.59; H -3.70 -0.47 -0.51; H 1.45 -3.45 -0.51; N 0.58 1.01 -3.81; Ti -2.89 1.01 -2.64; Ti 2.32 -1.99 -2.64; N -3.72 -0.47 -1.53; N 1.45 -3.46 -1.53"}, "other site 1": {"energy_over_the_lowest_site_eV": 0.512, "nearest_neighbours_A": "1 N at 2.19, 2 N at 2.20, 3 H at 2.33, 1 Ti at 2.59", "height_over_the_clean_slab's_outermost_atom_A": 0.44, "most_displaced_atom_of_the_slab": "H, by 0.55 Å", "adatom's_Bader_charge_e": 0.69, "adatom's_Hirshfeld_moment_muB": 5.26, "cell's_moment_muB": 5.66, "change_in_the_work_function_eV": 0.68, "atoms_around_the_adatom_A": "Mn 0.00 0.00 0.00; N -0.85 1.48 -1.37; N -0.85 -1.48 -1.37; N 1.72 0.00 -1.37; H -1.12 -1.97 -0.52; H -1.12 1.97 -0.52; H 2.27 -0.01 -0.52; Ti 0.01 0.00 -2.59; H -3.42 0.00 -0.44; H 1.72 -2.97 -0.44; H 1.72 2.97 -0.44; N -3.45 0.00 -1.46; N 1.73 2.99 -1.46; N 1.73 -2.99 -1.46; Ti -2.59 1.49 -2.54; Ti -2.59 -1.49 -2.54; Ti 0.02 2.99 -2.54; Ti 0.02 -3.00 -2.54; Ti 2.59 1.51 -2.54; Ti 2.59 -1.51 -2.54; N -1.71 0.00 -3.76; N 0.86 1.49 -3.76; N 0.86 -1.49 -3.76"}, "structure with a surface bond to H opened": {"found": "Apart from the search, by a relaxation that began with the atom inside such a bond. Here one N–H bond has gone from 1.01 to 3.49 Å, with that H 1.67 Å from the adatom. Any other method relaxed this structure.", "nearest_neighbours_A": "1 H at 1.67, 1 N at 2.01, 2 N at 2.17, 2 H at 2.35, 2 Ti at 2.88, 1 Ti at 3.06", "height_over_the_clean_slab's_outermost_atom_A": 0.27, "most_displaced_atom_of_the_slab": "H, by 2.68 Å, with its neighbours 1 Mn at 1.67 Å", "adatom's_Hirshfeld_moment_muB": 4.38, "atoms_around_the_adatom_A": "Mn 0.00 0.00 0.00; H 0.35 -0.01 1.63; N -1.52 0.00 -1.31; N 1.04 -1.47 -1.21; N 1.04 1.48 -1.21; H 1.35 -1.89 -0.34; H 1.35 1.90 -0.34; Ti -0.69 -1.50 -2.36; Ti -0.69 1.50 -2.36; Ti 1.94 0.00 -2.37; H -1.52 -2.98 -0.28; H -1.52 2.98 -0.28; N 0.21 0.00 -3.58; N -1.53 -3.00 -1.29; N -1.53 3.01 -1.29; H 3.62 0.00 -0.26; N 3.65 0.00 -1.28; Ti -3.18 0.00 -2.27"}}, "clean_surface": {"work_function_eV": {"r²SCAN+rVV10": 2.51, "rev-vdW-DF2": 2.86, "RPBE": 2.53}, "top_layer's_d_band_centre_from_the_Fermi_level_eV": {"r²SCAN+rVV10": {"Ti": 1.07}}}, "free_atom": {"moment_muB": {"r²SCAN+rVV10": 5.0, "rev-vdW-DF2": 5.0, "RPBE": 5.0}}, "notes_on_the_results": {"doubts": ["The search's lowest site opens no bond of the surface's caps. A separate start, with the atom inside one of the surface's bonds to H, ended with one N–H bond open, 0.51 eV lower in r²SCAN+rVV10. So any barriers are those of a metastable adatom, and the barrier to that reaction wasn't calculated.", "The methods give the adatom unlike spins at its lowest site, with 5.1 μB in r²SCAN+rVV10, 3.5 μB in rev-vdW-DF2 and 4.4 μB in RPBE."]}, "run_times": ["r²SCAN+rVV10 relaxation of a clean slab (120 atoms): 717 s on 16 vCPUs (AMD EPYC).", "search for sites and paths on the learned potential PET-MAD-S v1.6.0 (121 atoms): 223 s on 8 vCPUs (AMD EPYC).", "r²SCAN+rVV10 single points that steer the search in the DFT code, 8 runs (121 atoms): 141 to 466 s each on 16 vCPUs (AMD EPYC, Intel Xeon, Intel Xeon 6975P-C).", "search for sites and paths on the learned potential PET-MAD-S v1.6.0, corrected to the DFT points so far (121 atoms): 259 s on 8 vCPUs (AMD EPYC).", "search for sites and paths on the learned potential PET-OMat-S v1.0.0, corrected to the DFT points so far, 5 runs (121 atoms): 206 to 991 s each on 8 vCPUs (AMD EPYC, Intel Xeon).", "r²SCAN+rVV10 points that settle a minimum, and its search for lower states, in the DFT code, 5 runs (121 atoms): 740 to 2,480 s each on 16 vCPUs (AMD EPYC, Intel Xeon).", "search for sites between the caps, on the learned potential PET-MAD-S v1.6.0 (121 atoms): 72 s on 16 vCPUs (AMD EPYC).", "search for sites between the caps, on the learned potential PET-OMAD-S v1.0.0 (121 atoms): 99 s on 16 vCPUs (AMD EPYC).", "r²SCAN+rVV10 points that settle a saddle, and its search for lower states, in the DFT code (121 atoms): 1,100 s on 16 vCPUs (AMD EPYC).", "r²SCAN+rVV10 single point of a clean slab, with the search for lower states, in the DFT code (120 atoms): 526 s on 16 vCPUs (AMD EPYC).", "r²SCAN+rVV10 states of a free atom in the DFT code (1 atoms): 38 s on 8 vCPUs (AMD EPYC).", "r²SCAN+rVV10 points that settle a minimum, and its search for lower states, in the DFT code (121 atoms): 123 s on one H100.", "rev-vdW-DF2 relaxation of a clean slab, 2 runs (120 atoms): 29 to 290 s each on 16 vCPUs (AMD EPYC).", "rev-vdW-DF2 points that settle a minimum, and its search for lower states, in the DFT code (121 atoms): 45 s on one H100.", "RPBE relaxation of a clean slab, 2 runs (120 atoms): 26 to 281 s each on 16 vCPUs (AMD EPYC).", "RPBE points that settle a minimum, and its search for lower states, in the DFT code (121 atoms): 39 s on one H100.", "r²SCAN+rVV10 single points for the adatom's vibrations in the DFT code, 2 runs (121 atoms): 789 to 928 s each on 16 vCPUs (AMD EPYC, Intel Xeon).", "rev-vdW-DF2 single point of a clean slab, with the search for lower states, in the DFT code (120 atoms): 359 s on 16 vCPUs (AMD EPYC).", "rev-vdW-DF2 states of a free atom in the DFT code (1 atoms): 78 s on 8 vCPUs (Intel Xeon).", "rev-vdW-DF2 points that settle a saddle, and its search for lower states, in the DFT code (121 atoms): 749 s on 16 vCPUs (AMD EPYC).", "rev-vdW-DF2 points that settle a minimum, and its search for lower states, in the DFT code (121 atoms): 755 s on 16 vCPUs (AMD EPYC).", "RPBE single point of a clean slab, with the search for lower states, in the DFT code (120 atoms): 257 s on 16 vCPUs (AMD EPYC).", "RPBE states of a free atom in the DFT code (1 atoms): 37 s on 8 vCPUs (Intel Xeon).", "RPBE points that settle a saddle, and its search for lower states, in the DFT code (121 atoms): 638 s on 16 vCPUs (AMD EPYC).", "RPBE points that settle a minimum, and its search for lower states, in the DFT code (121 atoms): 1,178 s on 16 vCPUs (Intel Xeon)."]}